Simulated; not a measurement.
{"formula": "BaSrTi2O6", "space_group": "I4mm", "property": "band gap under pressure", "method": {"name": "r²SCAN, from cells of slightly less and more volume with the shape and atoms relaxed, at 0 K", "program": "dft", "known_error": "In our tests of r²SCAN on nine mostly stiff crystals without moments, the gap's dE/d ln V was on average 1.0 eV from the measured one and its dE/dP 7 meV per GPa, though a soft crystal's error per GPa can be many times that."}, "notes": ["The remaining notes are on the crystal's structure and ground state.", "The gap in r²SCAN is typically 20 to 30% too narrow, by our tests."], "caution": "Some of these results are doubtful; see the notes after them.", "structure": {"cell": {"a": 5.574, "c": 8.021}, "sites": [["Ba", "2a", 0, 0, 0], ["Sr", "2a", 0, 0, 0.4944], ["Ti", "4b", 0, 0.5, 0.2428], ["O", "4b", 0, 0.5, 0.0125], ["O", "8c", 0.2489, 0.2489, 0.2593]], "relaxed_in": "r²SCAN", "starting_structure": "an ordered model of a disordered alloy, made by putting other elements into a structure from the Materials Project or the Crystallography Open Database and relaxing it with the learned potential PET-OMat"}, "values": {"gap_slope_with_pressure_meV_per_GPa": 5.4, "gap_slope_with_log_volume_eV": -0.73, "least_direct_gap_slope_with_log_volume_eV": -0.73, "hydrostatic_bulk_modulus_GPa": 134}, "ground_state": {"method": "r²SCAN", "program": "dft", "energy_above_hull_meV_per_atom": 10, "band_gap_eV": 2.26, "magnetic_order": "none"}, "notes_on_the_results": {"notes": ["With 2% less and more volume (steps of 0.02 in ln V), and the shape and atoms relaxed, the pressure changes by +2.93 and −2.42 GPa, which is a bulk modulus of 134 GPa. Each 1% of volume changes a by 0.17% and c by 0.66%.", "The r²SCAN gap changes by +16 meV when squeezed and by −13 meV when stretched, so dE/d ln V is −0.73 eV and dE/dP is 5.4 meV per GPa.", "The gap stays direct, so the least direct gap has nearly the same slope.", "Its elastic constants didn't settle whether the structure is mechanically stable, and these results are for it with its symmetry kept.", "A slope of under 1 eV in the volume is within the method's error, so even its sign is unsure."]}, "run_times": {"this_property": ["r²SCAN relaxation in a fixed cell, 7 runs (10 atoms, 7×7×7 k-mesh): from 7 s (1 step) to 11 s (5 steps) on 16 vCPUs (AMD EPYC), summing to 61 s.", "r²SCAN single point with band energies, 3 runs (10 atoms, 75 k-points, bands at 29 k-points): 6 to 7 s each on 4 vCPUs (AMD EPYC), summing to 19 s.", "Together these used 18 vCPU-minutes."]}}